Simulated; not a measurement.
{"formula": "La12Si5Bi", "space_group": "Immm", "property": "electric field gradients and quadrupole couplings", "method": {"name": "r²SCAN", "program": "dft", "known_error": "In our tests on 74 crystals, none a known magnet or with a U, 83 quadrupole couplings lay typically 10% from the measured ones, but small ones can be far off, and in four salts with nearly degenerate d orbitals Fe's Mössbauer splittings were mostly 1.6 to 3 times too large."}, "notes": ["The gradients are for atoms at rest. Vzz is the tensor's principal value of largest size. A coupling is the size of eQVzz/h, for the isotope's tabulated quadrupole moment Q (Stone, IAEA, INDC(NDS)-0833, 2021, and for Bi arXiv:2503.19488). A site's number counts its element's sites in the structure's order. The gradients are calculated with harder PAW data than usual, which can change the gradients at elements other than Bi by about a tenth.", "Spin–orbit coupling is left out, which can move the gradients at and beside Bi. In our tests it moved some heavy elements' by next to nothing, and Bi's in Bi₂Se₃ by over half.", "The gradients are those of the magnetic state, whose order, uneven filling of the orbitals or slight distortion can give a site a gradient or an asymmetry that the structure's symmetry forbids. Where it makes a site's atoms differ, the largest is given. An NQR line leaves out the hyperfine field of that order, which would split it."], "caution": "Some of these results are doubtful; see the notes after them.", "values": {"sites": {"La1": {"Vzz_1e21_V_per_m2": 13.3, "asymmetry": 0.15, "isotope": "139La", "quadrupole_coupling_size_MHz": 66.1, "highest_NQR_line_MHz": 14.1}, "La2": {"Vzz_1e21_V_per_m2": 9.1, "asymmetry": 0.81, "isotope": "139La", "quadrupole_coupling_size_MHz": 45.3, "highest_NQR_line_MHz": 9.02}, "La3": {"Vzz_1e21_V_per_m2": -13.1, "asymmetry": 0.27, "isotope": "139La", "quadrupole_coupling_size_MHz": 65.5, "highest_NQR_line_MHz": 13.9}, "Si1": {"Vzz_1e21_V_per_m2": -1.73, "asymmetry": 0.58}, "Si2": {"Vzz_1e21_V_per_m2": 1.84, "asymmetry": 0.33}, "Si3": {"Vzz_1e21_V_per_m2": -2.2, "asymmetry": 0.05}, "Bi": {"Vzz_1e21_V_per_m2": 23.9, "asymmetry": 0.03, "Vzz_axis": "along b", "isotope": "209Bi", "quadrupole_coupling_size_MHz": 244, "highest_NQR_line_MHz": 40.7}}}, "structure": {"cell": {"a": 9.831, "b": 10.239, "c": 10.979}, "sites": [["La", "8l", 0, 0.2003, 0.2253], ["La", "8m", 0.2925, 0, 0.3165], ["La", "8n", 0.2667, 0.184, 0], ["Si", "2a", 0, 0, 0], ["Si", "4g", 0, 0.3823, 0], ["Si", "4j", 0.5, 0, 0.109], ["Bi", "2c", 0.5, 0.5, 0]], "relaxed_in": "r²SCAN", "starting_structure": "a calculated one from the Alexandria database"}, "ground_state": {"method": "r²SCAN", "program": "dft", "energy_above_hull_meV_per_atom": 29, "magnetic_order": "ferromagnetic", "kind_of_order_is_decided_in_this_method": false}, "notes_on_the_results": {"notes": ["By Löwdin's projections, Bi's p orbital along the axis of Vzz holds 1.25 electrons, and the two across it 1.27 each on average. These counts move charge from anions to cations, so they compare only between sites with like neighbours, and to about 0.03 electron. In our tests an imbalance of under 0.2 electron followed the gradient poorly.", "At La1, La2, La3, Si1, Si2 and Si3, a coarser mesh of k-points may change the gradient by up to a quarter, or by 0.04 × 10²¹ V/m² where it is small.", "Where the asymmetry is near 1, Vzz's sign and axis say little.", "The remaining notes are on the crystal's structure and ground state.", "The magnetic order is undecided, since the lowest states are too close to rank with confidence. DFT often gives a metal weak moments that the real one lacks, so this one's may not be real."]}, "run_times": {"this_property": ["r²SCAN single point with electric field gradients, 2 runs (18 atoms, spin-polarised, 800 eV cutoff): 3.4 min (192 k-points) and 5.4 min (7×7×7 k-mesh) on 16 vCPUs (AMD EPYC).", "r²SCAN single point (18 atoms, 192 k-points, spin-polarised): 1.8 min on 16 vCPUs (AMD EPYC).", "Together these used 2.8 vCPU-hours."]}}